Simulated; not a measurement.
{"formula": "Ca6MoO8", "space_group": "I4/mmm", "property": "a calculation that gave no result", "of": {"calculation": "a core-hole calculation", "settings": {"element": "Mo", "functional": "hse06"}}, "method": {"name": "a core-hole calculation in HSE06, for the crystal as relaxed in r²SCAN+U (U = 2.7 eV on Mo)", "program": "dft"}, "notes": ["The remaining notes are on the crystal's structure and ground state.", "The gap in r²SCAN+U may be too narrow, but a U on Mo or W can also open a gap in a crystal that is really a metal.", "r²SCAN+U can choose the wrong magnetic order, or give one to a crystal that really has none.", "With a U, an order of the d orbitals can distort a crystal far more than it really does."], "structure": {"cell": {"a": 6.682, "c": 9.524}, "sites": [["Ca", "4c", 0, 0.5, 0], ["Ca", "8f", 0.25, 0.25, 0.25], ["Mo", "2a", 0, 0, 0], ["O", "4d", 0, 0.5, 0.25], ["O", "4e", 0, 0, 0.225], ["O", "8h", 0.2166, 0.2166, 0]], "relaxed_in": "r²SCAN+U (U = 2.7 eV on Mo)", "starting_structure": "a calculated one from the Alexandria database"}, "ground_state": {"method": "r²SCAN+U", "program": "dft", "energy_above_hull_meV_per_atom": 9, "magnetic_order": "antiferromagnetic"}, "notes_on_the_results": {"notes": ["The DFT code gave no binding energy, since with the hole the supercell's moments or occupations changed by more than it allows for a hole.", "The remaining notes are on the crystal's structure and ground state.", "The crystal's structure is within 0.1 Å of space group Fm-3m.", "The crystal's relaxation began in space group Fm-3m with 15 atoms in the primitive cell, and didn't keep that symmetry."]}, "run_times": {"this_calculation": ["HSE06 single point (30 atoms, 54 k-points, spin-polarised): 11 min on 16 vCPUs (AMD EPYC).", "PBEsol+U DFPT permittivity and Born charges with their ground state (30 atoms, 75 k-points, further k-points of its own for the field's response, spin-polarised): 74 s on 16 vCPUs (AMD EPYC).", "pydefect, image-charge correction: 3 s on 4 vCPUs (AMD EPYC).", "HSE06 ΔSCF core-level binding energy from a ground state and a core-hole run, with its final state rejected (60 atoms, 3×3×3 k-mesh, spin-polarised): 1.8 h on 32 vCPUs (AMD EPYC).", "Together these used 62 vCPU-hours."]}}